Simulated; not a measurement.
{"formula": "HfZrPt2Sn2", "space_group": "Pm", "property": "effective masses", "method": {"name": "r²SCAN without spin–orbit coupling or phonons, as the bare bands' conductivity masses, averaged over each edge's carriers at 300 K", "program": "The DFT code and BoltzTraP2 26.3.1", "known_error": "In our tests against HSE06 with spin–orbit coupling, r²SCAN's mean masses were 8% off for the electrons of 12 semiconductors and 13% off for the holes of nine, which were mostly too light."}, "notes": ["A carrier's mass is the harmonic mean over directions.", "The distance to the next band is the least at one k-point, among the states within 0.1 eV of the edge.", "Spin–orbit coupling on its heavy atoms can change the masses markedly.", "Coordinates of k are in the reciprocal axes of the conventional cell.", "The remaining notes are on the crystal's structure and ground state.", "In an intermetallic compound, boride, carbide or silicide of a transition metal, the gap in r²SCAN can be too wide as well as too narrow.", "With spin–orbit coupling a gap in r²SCAN is usually too narrow, so it needn't be nearer the real one than the gap without."], "caution": "The crystal's structure or ground state is in some doubt; see the notes after the results.", "structure": {"cell": {"a": 8.996, "b": 4.498, "c": 13.496, "beta": 109.47}, "sites": [["Hf", "1a", 0, 0, 0], ["Hf", "1a", 0.2499, 0, 0.5004], ["Hf", "1a", 0.4998, 0, 0.0001], ["Hf", "1b", 0.1252, 0.5, 0.7504], ["Zr", "1a", 0.7502, 0, 0.5005], ["Zr", "1b", 0.3748, 0.5, 0.2502], ["Zr", "1b", 0.6251, 0.5, 0.7505], ["Zr", "1b", 0.875, 0.5, 0.2501], ["Pt", "1a", 0.1877, 0, 0.8752], ["Pt", "1a", 0.4363, 0, 0.376], ["Pt", "1a", 0.688, 0, 0.8766], ["Pt", "1a", 0.9393, 0, 0.3758], ["Pt", "1b", 0.0619, 0.5, 0.1236], ["Pt", "1b", 0.3109, 0.5, 0.6249], ["Pt", "1b", 0.5615, 0.5, 0.1238], ["Pt", "1b", 0.8146, 0.5, 0.6264], ["Sn", "1a", 0.1247, 0, 0.2496], ["Sn", "1a", 0.3747, 0, 0.7503], ["Sn", "1a", 0.6248, 0, 0.25], ["Sn", "1a", 0.8758, 0, 0.7511], ["Sn", "1b", 0.0005, 0.5, 0.5005], ["Sn", "1b", 0.2497, 0.5, 0.9995], ["Sn", "1b", 0.4999, 0.5, 0.5009], ["Sn", "1b", 0.7499, 0.5, 0.0002]], "relaxed_in": "r²SCAN", "starting_structure": "a calculated one from the Open Quantum Materials Database"}, "values": {"electron_mass_mₑ": 0.83, "electron_masses_by_direction_mₑ": {"along b": 0.82, "at 19° from the normal to the bc plane": 0.84, "at 19° from c": 0.85}, "electron_density_of_states_mass_mₑ": 1.8, "effective_density_of_conduction_states_at_300_K_per_cm3": 6.1e+19, "conduction_bottom_at": "zone-boundary point k = (0, 0.5, 0.5)", "distance_to_the_next_conduction_band_eV": 0.0, "hole_mass_mₑ": 0.72, "hole_masses_by_direction_mₑ": {"along b": 0.69, "at 20° from c": 0.73, "at 20° from the normal to the bc plane": 0.75}, "hole_density_of_states_mass_mₑ": 2.5, "effective_density_of_valence_states_at_300_K_per_cm3": 9.6e+19, "valence_top_at": "Γ", "distance_to_the_next_valence_band_eV": 0.0}, "ground_state": {"method": "r²SCAN", "program": "dft", "energy_above_hull_meV_per_atom": 0, "magnetic_order": "none"}, "notes_on_the_results": {"notes": ["The conduction band comes within 0.02 eV of its bottom at Γ too.", "Two bands meet at the conduction bottom, to within 5 meV.", "Three bands meet at the valence top, to within 5 meV.", "The remaining notes are on the crystal's structure and ground state.", "The ground state's band edges weren't searched for again with spin–orbit coupling, so its gap with that may be too wide."]}, "run_times": {"this_property": ["r²SCAN single point with band energies, 6 runs (24 atoms, 18 k-points): from 29 s (bands at 39 k-points) to 3.4 min (bands at 320 k-points) on 16 vCPUs (AMD EPYC), summing to 14 min.", "BoltzTraP2, band interpolation and Boltzmann transport (24 atoms, 12 bands, 798 irreducible k-points): 28 s on 4 vCPUs (AMD EPYC).", "Together these used 3.8 vCPU-hours."]}}